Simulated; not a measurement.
{"formula": "La2AuGe2", "space_group": "C2/m", "property": "Mössbauer parameters", "of": {"nucleus": "197Au"}, "method": {"name": "r²SCAN", "program": "dft", "known_error": "Those of linear gold(I) were 11 to 38% too small, and those of square-planar gold(III) up to 1.9 mm/s off, most of all where the measured one is near zero. These runs use the DFT code's usual PAW data, as the ground state did."}, "notes": ["The hyperfine field rests on the calculated magnetic order, leaves out its orbital and dipolar parts, which can be as large, and isn't given as a value. It has hardly been tested at this nucleus, and may be several times off.", "Spin–orbit coupling is left out, which can move the gradients at and beside Au. In our tests it moved some heavy elements' by next to nothing, and Bi's in Bi₂Se₃ by over half.", "The gradients are those of the magnetic state, whose order, uneven filling of the orbitals or slight distortion can give a site a gradient or an asymmetry that the structure's symmetry forbids.", "The line was fitted to shifts from −1.47 to +2.45 mm/s, so one outside that range may be further off.", "The remaining notes are on the crystal's structure and ground state.", "r²SCAN can give a metal moments that are too large, or that the real one lacks, and can choose the wrong order."], "caution": "The crystal's structure or ground state is in some doubt; see the notes after the results.", "values": {"sites": {"Au": {"isomer_shift_mm_per_s": null, "quadrupole_splitting_mm_per_s": 3.81, "Vzz_1e21_V_per_m2": 35.9, "asymmetry": 0.09, "Vzz_axis": "at 85° to its shortest bond (to Ge)", "contact_hyperfine_field_T": null}}}, "structure": {"cell": {"a": 11.37, "b": 4.517, "c": 11.26, "beta": 118.91}, "sites": [["La", "4i", 0.1003, 0, 0.4054], ["La", "4i", 0.289, 0, 0.8467], ["Au", "4i", 0.4402, 0, 0.1845], ["Ge", "4i", 0.0527, 0, 0.9254], ["Ge", "4i", 0.3819, 0, 0.389]], "relaxed_in": "r²SCAN", "starting_structure": "a calculated one from the Alexandria database"}, "ground_state": {"method": "r²SCAN", "program": "dft", "energy_above_hull_meV_per_atom": 43, "magnetic_order": "antiferromagnetic", "kind_of_order_is_decided_in_this_method": false}, "notes_on_the_results": {"notes": ["The parameters are for atoms at rest. Velocities are for the γ ray of 77.3 keV. The splitting has the sign of eQVzz, for the ground level's tabulated quadrupole moment Q of +547 mb (Stone, IAEA, INDC(NDS)-0833, 2021).", "At Au the isomer shift comes out as +4.13 mm/s.", "At Au the calculation gives a contact hyperfine field of size 3.0 T.", "By Löwdin's projections in the DFT code, Au's d orbitals hold 9.55 electrons, and dxy + dx²−y² − (dxz + dyz)/2 − dz² is −0.05, with z along the axis of Vzz. These counts move charge from anions to cations, so they compare only between sites with like neighbours, and to about 0.03 electron. A positive imbalance makes Vzz more positive, but uneven p orbitals, which aren't counted, often outweigh it.", "The isomer shift is against a source in Pt, from the density at the nucleus by a straight line that is fitted to the measured shifts of 12 sites. It misses those by nearly a fifth of their range, so the shift isn't given as a value.", "The remaining notes are on the crystal's structure and ground state.", "The magnetic order is undecided, since the lowest states are too close to rank with confidence."]}, "run_times": {"this_property": ["r²SCAN single point with electric field gradients (20 atoms, 432 k-points, spin-polarised): 6.9 min on 16 vCPUs (Intel Xeon).", "r²SCAN single point with electric field gradients on a coarser k-mesh as a check (20 atoms, 225 k-points, spin-polarised): 66 s on 16 vCPUs (Intel Xeon).", "r²SCAN single point (20 atoms, 256 k-points, spin-polarised): 2.4 min on 16 vCPUs (AMD EPYC).", "Together these used 2.8 vCPU-hours."]}}